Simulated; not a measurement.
{"formula": "BaSr2I6", "space_group": "C2/m", "property": "effective masses", "method": {"name": "r²SCAN+rVV10 without spin–orbit coupling or phonons, as the bare bands' conductivity masses, averaged over each edge's carriers at 300 K", "program": "The DFT code and BoltzTraP2 26.3.1", "known_error": "In our tests against HSE06 with spin–orbit coupling, r²SCAN's mean masses were 8% off for the electrons of 12 semiconductors and 13% off for the holes of nine, which were mostly too light."}, "notes": ["A carrier's mass is the harmonic mean over directions.", "The distance to the next band is the least at one k-point, among the states within 0.1 eV of the edge.", "Spin–orbit coupling on its heavy atoms can change the masses markedly.", "Coordinates of k are in the reciprocal axes of the conventional cell.", "The remaining notes are on the crystal's structure and ground state.", "The gap of a halide in r²SCAN+rVV10 is typically 25 to 35% too narrow, by our tests.", "With spin–orbit coupling a gap in r²SCAN+rVV10 is usually too narrow, so it needn't be nearer the real one than the gap without."], "structure": {"cell": {"a": 19.572, "b": 4.892, "c": 8.907, "beta": 94.04}, "sites": [["Ba", "2a", 0, 0, 0], ["Sr", "4i", 0.3326, 0, 0.657], ["I", "4i", 0.1652, 0, 0.5929], ["I", "4i", 0.1741, 0, 0.0962], ["I", "4i", 0.4991, 0, 0.7316]], "relaxed_in": "r²SCAN+rVV10", "starting_structure": "a calculated one from the Alexandria database"}, "values": {"electron_mass_mₑ": 0.69, "electron_masses_by_direction_mₑ": {"along b": 0.46, "at 3° from c": 0.59, "at 3° from the normal to the bc plane": 2.1}, "electron_mass_within_layers_mₑ": 0.65, "electron_density_of_states_mass_mₑ": 0.86, "effective_density_of_conduction_states_at_300_K_per_cm3": 2e+19, "conduction_bottom_at": "zone-boundary point k = (1, 0, 0)", "distance_to_the_next_conduction_band_eV": 0.42, "hole_mass_mₑ": 0.99, "hole_masses_by_direction_mₑ": {"at 19° from [10−1]": 0.57, "along b": 1.5, "at 22° from [101]": 1.6}, "hole_mass_within_layers_mₑ": 1.6, "hole_density_of_states_mass_mₑ": 1.0, "effective_density_of_valence_states_at_300_K_per_cm3": 2.7e+19, "valence_top_at": "Γ", "distance_to_the_next_valence_band_eV": 0.27}, "ground_state": {"method": "r²SCAN+rVV10", "program": "dft", "energy_above_hull_meV_per_atom": 47, "magnetic_order": "none"}, "notes_on_the_results": {"notes": ["The remaining notes are on the crystal's structure and ground state.", "Another structure of this formula, one from the Materials Project in space group C2/c, lies 17 meV per atom below the crystal."]}, "run_times": {"this_property": ["r²SCAN+rVV10 single point with band energies, 5 runs (9 atoms, 25 k-points): from 9 s (bands at 48 k-points) to 33 s (bands at 320 k-points) on 16 vCPUs (Intel Xeon), summing to 1.7 min.", "BoltzTraP2, band interpolation and Boltzmann transport (9 atoms, 6 bands, 540 irreducible k-points): 5 s on 4 vCPUs (AMD EPYC).", "Together these used 27 vCPU-minutes."]}}